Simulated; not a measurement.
{"material": "PtSn₄ on AlGaAs₂(001)", "family": "metallic compounds on III–V and II–VI semiconductors", "design": {"semiconductor": "AlGaAs2", "face": "(001)", "contact": "PtSn4"}, "name": "PtSn₄ on AlGaAs₂(001)", "semiconductor": "AlGaAs2", "semiconductor_face": "(001)", "contact": "PtSn4", "contact_structure": "relaxed from COD 1522862", "contact_space_group": "Ccce", "spin": "none, so any magnetic order is left out", "terminating_element": null, "segregated_element": null, "method": "Periodic cells of alternating semiconductor and contact, each with two interfaces and its own orientation of the contact, which takes the strain. The learned potential PET-MAD chose each cell's endings and arrangement. Our DFT code then relaxed all but the semiconductor's middle in r²SCAN (PAW, 480 eV). A barrier joins r²SCAN's Fermi level to the bulk's HSE06 band edges through the electrostatic potential in that middle, with spin–orbit coupling in the valence edge. It and the interface energy are means of the cell's two interfaces. The interface energy is against the bulk semiconductor and the strained contact, whose strain energy is the learned potential's, at the chemical potentials given, which are in the middle of any range that is left free, and against the pure element for any added atoms. That with no reservoir has each cell at the potentials that favour it least, of those that the two crystals allow with the difference between the two mixed elements held as given. A relaxation has settled once its forces are under 0.12 eV/Å and the next step promises under 0.03 eV, or once they are under 0.35 eV/Å and two steps have gained under 0.03 eV.", "check_against_measurements": {"summary": "This method failed its comparison with measurements on such contacts. Against 47 published barriers of cleanly laid contacts on III–V crystals, nearly all pure metals and two on an antimony-covered face, it was 0.30 eV off (root mean square), and 0.19 eV too low on average. The difference between two contacts on one crystal was 0.22 eV off, which is worse than the 0.17 eV of predicting none, though the difference between two semiconductors under one metal did beat that. These compounds, the ordered alloys and interface energies are unchecked. So these values are this method's, and aren't known to be a real contact's.", "properties": {}}, "notes": ["arsenic's chemical potential is against its layers as r²SCAN relaxed them, which lie much further apart than in grey arsenic", "every interface is clean and at 0 K; the search lets the outer 3 to 4 Å of each crystal mix, which for a reactive metal can take up most or all of the contact, as that may be only 11 Å thick", "the search is short and can miss the lowest arrangement, and the barriers have no image lowering or band bending", "the k-mesh is shifted to leave out the zone's centre, so states at a band's very edge aren't sampled; a negative barrier means that the Fermi level lies in the band, and its size is rough", "VASP supplied the band edges' small steps from the k-mesh to the true extrema, and the spin–orbit shift", "the two mixed elements' chemical potentials differ as the energies of formation of AlAs and GaAs do, or as nearly as the contact allows", "AlGaAs₂ is an ordered crystal, which stands for the alloy with equal parts", "a parent compound's calculated gap is 0.2 to 0.4 eV too narrow, so this crystal's is probably narrower than the real alloy's"], "caution": "Some of these results are doubtful; see the notes after them.", "electron_barrier_eV": 0.95, "hole_barrier_eV": 0.79, "hse06_band_gap_eV": 1.74, "interface_energy_J_per_m2": 0.68, "interface_energy_with_no_reservoir_J_per_m2": 1.02, "values_are": "means over the cells", "cells_without_a_result": 0, "barrier_standard_error_eV": 0.1, "barrier_standard_error_is": "from the 0.14 eV by which such a contact's cells usually scatter", "chemical_potentials_against_the_elements_eV": {"Al": -0.79, "Ga": -0.45, "As": -0.45, "Pt": -0.8, "Sn": -0.2}, "cells": [{"contact_face": "(110)", "contact_strains_percent": [-1.3, -3.8], "area_angstrom2": 80.6, "formula": "Al20As45Ga20Pt12Sn43", "electron_barrier_eV": 1.04, "hole_barrier_eV": 0.7, "interface_energy_J_per_m2": 0.66, "k_mesh": [4, 4, 1], "largest_force_eV_per_angstrom": 0.056, "relaxation_settled": true, "thickest_mixed_layer_angstrom": 0.0, "contact_atoms": 55, "contact_atoms_over_3.6_angstrom_from_the_semiconductors": 43, "structure_from_the_learned_potential": {"lattice_angstrom": [[4.015, 8.029, 0.0], [-8.029, 4.015, 0.0], [-3.291, -1.821, 41.198]], "species": ["Pt", "Pt", "Sn", "Sn", "Sn", "Sn", "Sn", "Sn", "Sn", "Pt", "Pt", "Sn", "Sn", "Sn", "As", "As", "As", "As", "As", "Al", "Al", "Al", "Al", "Al", "As", "As", "As", "As", "As", "Ga", "Ga", "Ga", "Ga", "Ga", "As", "As", "As", "As", "As", "Al", "Al", "Al", "Al", "Al", "As", "As", "As", "As", "As", "Ga", "Ga", "Ga", "Ga", "Ga", "As", "As", "As", "As", "As", "Al", "Al", "Al", "Al", "Al", "As", "As", "As", "As", "As", "Ga", "Ga", "Ga", "Ga", "Ga", "As", "As", "As", "As", "As", "Al", "Al", "Al", "Al", "Al", "As", "As", "As", "As", "As", "Ga", "Ga", "Ga", "Ga", "Ga", "As", "As", "As", "As", "As", "Pt", "Sn", "Sn", "Pt", "Sn", "Sn", "Sn", "Sn", "Sn", "Sn", "Pt", "Sn", "Pt", "Sn", "Sn", "Sn", "Sn", "Sn", "Sn", "Sn", "Sn", "Pt", "Pt", "Sn", "Sn", "Sn", "Sn", "Sn", "Sn", "Sn", "Sn", "Pt", "Pt", "Sn", "Sn", "Sn", "Sn", "Sn", "Sn", "Sn", "Sn"], "cartesian_positions_angstrom": [[-4.671, 4.625, -16.769], [1.297, 6.628, -16.481], [-1.25, 7.819, -16.27], [-6.507, 5.834, -15.266], [1.849, 9.087, -15.187], [-2.9, 5.054, -14.87], [-4.471, 10.492, -14.729], [0.094, 5.765, -14.222], [-4.663, 7.751, -13.765], [-2.051, 7.341, -13.751], [-0.116, 0.765, -13.353], [-0.035, 8.779, -12.736], [-0.047, 3.346, -12.658], [-4.018, 3.625, -12.67], [-6.326, 4.137, -11.533], [2.2, 8.129, -11.48], [-5.872, 7.987, -11.328], [-2.268, 8.04, -11.345], [-2.021, 4.001, -11.032], [-2.136, 10.14, -10.063], [2.053, 6.081, -10.044], [-5.969, 5.985, -9.928], [-1.973, 6.128, -9.846], [-1.993, 1.918, -9.798], [-0.095, 10.027, -8.581], [0.076, 6.055, -8.55], [-4.04, 10.062, -8.53], [-4.0, 5.999, -8.486], [0.055, 1.995, -8.482], [-0.022, 8.052, -7.107], [-4.029, 8.038, -7.102], [0.023, 4.031, -7.103], [-4.009, 3.978, -7.094], [-4.008, 12.042, -7.063], [-6.01, 4.006, -5.658], [2.013, 4.021, -5.663], [1.991, 8.038, -5.673], [-1.993, 4.011, -5.681], [-2.019, 8.027, -5.674], [-2.007, 10.037, -4.256], [-6.022, 6.022, -4.256], [2.007, 6.022, -4.256], [-2.007, 2.007, -4.256], [-2.007, 6.022, -4.256], [0.0, 10.037, -2.844], [-4.015, 6.022, -2.844], [-4.015, 10.037, -2.844], [0.0, 2.007, -2.844], [0.0, 6.022, -2.844], [-4.015, 4.015, -1.422], [-4.015, 8.029, -1.422], [0.0, 0.0, -1.422], [0.0, 4.015, -1.422], [0.0, 8.029, -1.422], [-6.022, 4.015, 0.0], [2.007, 4.015, 0.0], [2.007, 8.029, 0.0], [-2.007, 4.015, 0.0], [-2.007, 8.029, 0.0], [-2.007, 10.037, 1.411], [-6.022, 6.022, 1.411], [2.007, 6.022, 1.411], [-2.007, 2.007, 1.411], [-2.007, 6.022, 1.411], [0.0, 10.037, 2.822], [-4.015, 6.022, 2.822], [-4.015, 10.037, 2.822], [0.0, 2.007, 2.822], [0.0, 6.022, 2.822], [-4.015, 4.015, 4.245], [-4.015, 8.029, 4.245], [0.0, 0.0, 4.245], [0.0, 4.015, 4.245], [0.0, 8.029, 4.245], [-6.023, 4.012, 5.674], [2.01, 4.035, 5.662], [2.009, 8.019, 5.686], [-2.011, 3.992, 5.663], [-2.004, 8.034, 5.675], [-6.03, 6.044, 7.052], [-2.0, 6.003, 7.052], [-2.035, 1.997, 7.099], [-2.002, 10.04, 7.103], [2.031, 6.017, 7.115], [-4.018, 6.031, 8.423], [-0.001, 2.074, 8.494], [-0.007, 9.973, 8.536], [-0.009, 5.929, 8.501], [-3.995, 10.1, 8.543], [-4.046, 4.035, 9.84], [-3.972, 8.019, 9.856], [-0.038, 7.885, 9.933], [-0.006, 0.135, 9.944], [-0.074, 3.99, 10.045], [-6.001, 4.005, 11.344], [-2.038, 7.882, 11.381], [-5.922, 8.057, 11.357], [-2.166, 4.084, 11.42], [1.983, 8.026, 11.375], [-2.001, 10.001, 12.763], [-4.882, 10.082, 12.806], [-5.113, 6.022, 12.924], [-2.369, 5.945, 13.051], [-3.254, 1.999, 12.712], [0.106, 5.676, 14.152], [0.317, 2.68, 14.526], [-1.937, 8.066, 14.586], [-6.202, 3.309, 15.099], [-3.098, 4.821, 15.457], [-5.637, 5.746, 16.093], [2.82, 6.734, 15.71], [0.342, 7.671, 16.131], [-2.381, 1.918, 15.421], [-4.266, 8.073, 16.414], [0.488, 3.496, 17.37], [-1.292, 9.521, 17.355], [-7.43, 4.354, 17.837], [-1.381, 6.154, 17.6], [1.505, 7.907, 18.594], [-4.504, 5.742, 18.629], [-1.001, 2.08, 19.192], [-3.074, 8.093, 18.934], [-3.548, 3.01, 19.237], [2.367, 5.12, 19.198], [-0.773, 4.616, 20.244], [-2.748, 10.57, 20.204], [1.285, 1.993, 20.678], [-0.806, 7.996, 20.605], [-1.928, 1.512, 21.679], [-3.948, 7.512, 21.533], [-4.506, 2.462, 21.85], [1.51, 4.472, 21.838], [-3.087, 4.776, 22.206], [2.89, 6.806, 22.054], [-0.234, 6.279, 23.114], [-6.239, 4.359, 23.088], [-0.139, 3.02, 23.625], [-2.164, 9.035, 23.55], [-3.37, 2.203, 24.463], [2.488, 4.698, 24.511]]}, "structure_relaxed_in_r2scan": {"lattice_angstrom": [[4.015, 8.029, 0.0], [-8.029, 4.015, 0.0], [-3.324, -1.734, 41.19]], "species": ["Pt", "Pt", "Sn", "Sn", "Sn", "Sn", "Sn", "Sn", "Sn", "Pt", "Pt", "Sn", "Sn", "Sn", "As", "As", "As", "As", "As", "Al", "Al", "Al", "Al", "Al", "As", "As", "As", "As", "As", "Ga", "Ga", "Ga", "Ga", "Ga", "As", "As", "As", "As", "As", "Al", "Al", "Al", "Al", "Al", "As", "As", "As", "As", "As", "Ga", "Ga", "Ga", "Ga", "Ga", "As", "As", "As", "As", "As", "Al", "Al", "Al", "Al", "Al", "As", "As", "As", "As", "As", "Ga", "Ga", "Ga", "Ga", "Ga", "As", "As", "As", "As", "As", "Al", "Al", "Al", "Al", "Al", "As", "As", "As", "As", "As", "Ga", "Ga", "Ga", "Ga", "Ga", "As", "As", "As", "As", "As", "Pt", "Sn", "Sn", "Pt", "Sn", "Sn", "Sn", "Sn", "Sn", "Sn", "Pt", "Sn", "Pt", "Sn", "Sn", "Sn", "Sn", "Sn", "Sn", "Sn", "Sn", "Pt", "Pt", "Sn", "Sn", "Sn", "Sn", "Sn", "Sn", "Sn", "Sn", "Pt", "Pt", "Sn", "Sn", "Sn", "Sn", "Sn", "Sn", "Sn", "Sn"], "cartesian_positions_angstrom": [[-4.689, 4.574, -16.762], [1.292, 6.6, -16.498], [-1.226, 7.784, -16.269], [-6.514, 5.796, -15.235], [1.84, 9.063, -15.153], [-2.924, 5.04, -14.863], [-4.493, 10.468, -14.722], [0.123, 5.793, -14.196], [-4.682, 7.728, -13.755], [-2.07, 7.334, -13.741], [-0.119, 0.743, -13.34], [-0.053, 8.791, -12.733], [-0.043, 3.334, -12.662], [-4.048, 3.632, -12.645], [-6.35, 4.137, -11.507], [2.188, 8.13, -11.487], [-5.865, 7.985, -11.31], [-2.268, 8.064, -11.329], [-2.012, 4.005, -11.037], [-2.131, 10.149, -10.045], [2.044, 6.09, -10.046], [-5.968, 5.981, -9.922], [-1.97, 6.13, -9.855], [-1.994, 1.919, -9.804], [-0.094, 10.036, -8.564], [0.075, 6.058, -8.541], [-4.047, 10.07, -8.522], [-3.995, 6.004, -8.477], [0.054, 2.002, -8.473], [-0.02, 8.052, -7.102], [-4.031, 8.045, -7.104], [0.022, 4.035, -7.103], [-4.003, 3.985, -7.088], [-4.006, 12.047, -7.061], [-6.008, 4.008, -5.659], [2.01, 4.022, -5.664], [1.994, 8.04, -5.672], [-1.99, 4.014, -5.678], [-2.021, 8.028, -5.675], [-2.007, 10.037, -4.256], [-6.022, 6.022, -4.256], [2.007, 6.022, -4.256], [-2.007, 2.007, -4.256], [-2.007, 6.022, -4.256], [0.0, 10.037, -2.844], [-4.015, 6.022, -2.844], [-4.015, 10.037, -2.844], [0.0, 2.007, -2.844], [0.0, 6.022, -2.844], [-4.015, 4.015, -1.422], [-4.015, 8.029, -1.422], [0.0, 0.0, -1.422], [0.0, 4.015, -1.422], [0.0, 8.029, -1.422], [-6.022, 4.015, 0.0], [2.007, 4.015, 0.0], [2.007, 8.029, 0.0], [-2.007, 4.015, 0.0], [-2.007, 8.029, 0.0], [-2.007, 10.037, 1.411], [-6.022, 6.022, 1.411], [2.007, 6.022, 1.411], [-2.007, 2.007, 1.411], [-2.007, 6.022, 1.411], [0.0, 10.037, 2.822], [-4.015, 6.022, 2.822], [-4.015, 10.037, 2.822], [0.0, 2.007, 2.822], [0.0, 6.022, 2.822], [-4.015, 4.015, 4.245], [-4.015, 8.029, 4.245], [0.0, 0.0, 4.245], [0.0, 4.015, 4.245], [0.0, 8.029, 4.245], [-6.022, 4.005, 5.673], [2.013, 4.035, 5.658], [2.008, 8.019, 5.684], [-2.013, 3.993, 5.661], [-2.005, 8.03, 5.672], [-6.023, 6.04, 7.05], [-1.994, 6.002, 7.061], [-2.031, 1.998, 7.103], [-2.003, 10.029, 7.113], [2.038, 6.013, 7.12], [-4.014, 6.032, 8.431], [0.011, 2.072, 8.482], [-0.007, 9.963, 8.546], [0.002, 5.917, 8.506], [-3.991, 10.098, 8.567], [-4.029, 4.032, 9.846], [-3.975, 8.013, 9.885], [-0.003, 7.87, 9.936], [0.01, 0.152, 9.954], [-0.06, 3.971, 10.049], [-5.98, 4.042, 11.358], [-2.005, 7.863, 11.377], [-5.915, 8.038, 11.409], [-2.148, 4.046, 11.392], [2.01, 8.011, 11.371], [-1.977, 10.004, 12.715], [-4.78, 10.076, 12.768], [-5.06, 6.008, 12.985], [-2.318, 5.94, 13.015], [-3.237, 1.982, 12.7], [0.082, 5.68, 14.206], [0.285, 2.696, 14.516], [-1.936, 8.065, 14.532], [-6.213, 3.268, 15.1], [-3.068, 4.796, 15.411], [-5.591, 5.747, 15.99], [2.777, 6.69, 15.628], [0.319, 7.679, 16.127], [-2.385, 1.936, 15.419], [-4.221, 8.078, 16.366], [0.513, 3.493, 17.353], [-1.302, 9.506, 17.373], [-7.404, 4.404, 17.816], [-1.388, 6.169, 17.607], [1.514, 7.892, 18.567], [-4.527, 5.762, 18.582], [-1.012, 2.09, 19.19], [-3.077, 8.071, 18.934], [-3.574, 3.017, 19.219], [2.363, 5.11, 19.177], [-0.804, 4.621, 20.235], [-2.756, 10.566, 20.176], [1.263, 1.99, 20.67], [-0.807, 8.019, 20.586], [-1.961, 1.51, 21.68], [-3.974, 7.512, 21.509], [-4.52, 2.474, 21.842], [1.475, 4.48, 21.805], [-3.107, 4.785, 22.182], [2.886, 6.782, 22.038], [-0.262, 6.302, 23.111], [-6.247, 4.356, 23.101], [-0.169, 3.088, 23.611], [-2.208, 9.067, 23.511], [-3.415, 2.268, 24.493], [2.442, 4.722, 24.518]]}}, {"contact_face": "(010)", "contact_strains_percent": [-1.3, -1.9], "area_angstrom2": 80.6, "formula": "Al20As45Ga21Pt8Sn41", "electron_barrier_eV": 0.86, "hole_barrier_eV": 0.88, "interface_energy_J_per_m2": 0.7, "rough_electron_barriers_at_the_semiconductors_upper_and_lower_faces_from_the_field_in_its_middle_eV": [0.78, 0.93], "k_mesh": [4, 4, 1], "largest_force_eV_per_angstrom": 0.063, "relaxation_settled": true, "thickest_mixed_layer_angstrom": 0.0, "contact_atoms": 49, "contact_atoms_over_3.6_angstrom_from_the_semiconductors": 39, "structure_from_the_learned_potential": {"lattice_angstrom": [[4.015, 8.029, 0.0], [-8.029, 4.015, 0.0], [0.946, 2.981, 40.225]], "species": ["Sn", "Sn", "Sn", "Sn", "Sn", "Sn", "Sn", "Sn", "Sn", "Sn", "Sn", "Ga", "Sn", "As", "As", "As", "As", "As", "Al", "Al", "Al", "Al", "Al", "As", "As", "As", "As", "As", "Ga", "Ga", "Ga", "Ga", "Ga", "As", "As", "As", "As", "As", "Al", "Al", "Al", "Al", "Al", "As", "As", "As", "As", "As", "Ga", "Ga", "Ga", "Ga", "Ga", "As", "As", "As", "As", "As", "Al", "Al", "Al", "Al", "Al", "As", "As", "As", "As", "As", "Ga", "Ga", "Ga", "Ga", "Ga", "As", "As", "As", "As", "As", "Al", "Al", "Al", "Al", "Al", "As", "As", "As", "As", "As", "Ga", "Ga", "Ga", "Ga", "Ga", "As", "As", "As", "As", "As", "Sn", "Sn", "Sn", "Sn", "Sn", "Sn", "Sn", "Sn", "Sn", "Sn", "Sn", "Sn", "Sn", "Pt", "Pt", "Pt", "Pt", "Sn", "Sn", "Sn", "Sn", "Sn", "Sn", "Sn", "Sn", "Sn", "Sn", "Sn", "Sn", "Sn", "Sn", "Sn", "Sn", "Pt", "Pt", "Pt", "Pt"], "cartesian_positions_angstrom": [[-0.236, 3.775, -15.685], [-5.614, 6.383, -15.7], [-2.263, 6.422, -15.684], [0.364, 8.364, -15.588], [-3.655, 3.703, -15.612], [2.409, 5.616, -15.557], [-2.403, 9.696, -15.569], [-0.232, 0.276, -15.477], [-3.957, 7.749, -13.143], [0.081, 7.005, -12.981], [-4.036, 4.74, -12.906], [-0.035, 0.833, -12.782], [-0.047, 3.611, -12.763], [2.047, 8.046, -11.453], [-6.121, 4.071, -11.433], [-1.909, 8.004, -11.404], [-5.926, 8.025, -11.277], [-2.11, 4.037, -11.204], [-1.992, 10.045, -10.022], [2.08, 6.086, -9.953], [-2.11, 1.944, -9.919], [-6.022, 6.003, -9.891], [-1.986, 6.092, -9.865], [-3.965, 10.035, -8.546], [-0.044, 2.006, -8.548], [0.055, 6.041, -8.532], [-0.058, 10.037, -8.505], [-4.012, 6.022, -8.492], [0.003, 4.017, -7.11], [-4.008, 12.049, -7.106], [-4.014, 8.039, -7.086], [-0.006, 8.026, -7.079], [-4.012, 4.017, -7.073], [-6.025, 4.016, -5.667], [2.004, 4.016, -5.674], [2.015, 8.03, -5.675], [-1.995, 4.014, -5.671], [-2.01, 8.027, -5.662], [-2.007, 10.037, -4.256], [-6.022, 6.022, -4.256], [2.007, 6.022, -4.256], [-2.007, 2.007, -4.256], [-2.007, 6.022, -4.256], [0.0, 10.037, -2.844], [-4.015, 6.022, -2.844], [-4.015, 10.037, -2.844], [0.0, 2.007, -2.844], [0.0, 6.022, -2.844], [-4.015, 4.015, -1.422], [-4.015, 8.029, -1.422], [0.0, 0.0, -1.422], [0.0, 4.015, -1.422], [0.0, 8.029, -1.422], [-6.022, 4.015, 0.0], [2.007, 4.015, 0.0], [2.007, 8.029, 0.0], [-2.007, 4.015, 0.0], [-2.007, 8.029, 0.0], [-2.007, 10.037, 1.411], [-6.022, 6.022, 1.411], [2.007, 6.022, 1.411], [-2.007, 2.007, 1.411], [-2.007, 6.022, 1.411], [0.0, 10.037, 2.822], [-4.015, 6.022, 2.822], [-4.015, 10.037, 2.822], [0.0, 2.007, 2.822], [0.0, 6.022, 2.822], [-4.015, 4.015, 4.245], [-4.015, 8.029, 4.245], [0.0, 0.0, 4.245], [0.0, 4.015, 4.245], [0.0, 8.029, 4.245], [-6.024, 4.002, 5.674], [2.006, 4.013, 5.678], [2.009, 8.023, 5.678], [-2.004, 4.019, 5.673], [-2.007, 8.026, 5.68], [-6.027, 6.012, 7.067], [-2.006, 2.01, 7.067], [-2.024, 10.03, 7.087], [-1.994, 6.021, 7.086], [2.006, 6.018, 7.091], [-0.002, 2.001, 8.48], [-4.016, 2.034, 8.497], [-4.017, 5.982, 8.496], [-4.022, 9.983, 8.525], [0.004, 6.062, 8.524], [-4.022, 12.026, 9.882], [0.008, 4.02, 9.883], [-0.014, 8.102, 9.941], [-4.002, 7.941, 9.943], [-4.017, 4.007, 9.959], [-6.028, 8.016, 11.34], [2.013, 8.017, 11.34], [-1.967, 4.065, 11.352], [-6.064, 3.946, 11.353], [-2.006, 8.021, 11.393], [-1.447, 2.029, 12.936], [-6.585, 5.978, 12.943], [-1.182, 6.054, 12.999], [-2.831, 9.987, 13.001], [2.004, 6.007, 13.157], [-2.352, 5.727, 15.695], [-1.661, 10.308, 15.701], [0.336, 7.621, 15.742], [-4.349, 8.42, 15.747], [-2.32, 2.267, 15.733], [-5.7, 5.75, 15.743], [3.634, 7.684, 15.773], [0.382, 4.34, 15.772], [-2.005, 8.012, 17.28], [0.002, 1.998, 17.277], [2.006, 6.009, 17.382], [-4.01, 4.0, 17.145], [2.34, 8.351, 18.749], [-3.669, 6.304, 18.721], [-6.345, 4.353, 18.712], [-0.356, 6.358, 18.748], [-3.661, 9.668, 18.739], [-1.675, 3.653, 18.726], [-0.341, 9.723, 18.71], [1.662, 3.674, 18.778], [-3.328, 5.365, 21.638], [2.668, 7.384, 21.597], [-3.344, 8.682, 21.588], [-1.335, 2.719, 21.64], [-4.663, 2.667, 21.573], [1.339, 4.648, 21.682], [-0.665, 7.312, 21.609], [-6.677, 5.341, 21.604], [-0.969, 4.986, 23.226], [-3.008, 11.032, 22.961], [-5.018, 6.997, 23.091], [1.013, 9.056, 23.035]]}, "structure_relaxed_in_r2scan": {"lattice_angstrom": [[4.015, 8.029, 0.0], [-8.029, 4.015, 0.0], [0.992, 2.947, 40.306]], "species": ["Sn", "Sn", "Sn", "Sn", "Sn", "Sn", "Sn", "Sn", "Sn", "Sn", "Sn", "Ga", "Sn", "As", "As", "As", "As", "As", "Al", "Al", "Al", "Al", "Al", "As", "As", "As", "As", "As", "Ga", "Ga", "Ga", "Ga", "Ga", "As", "As", "As", "As", "As", "Al", "Al", "Al", "Al", "Al", "As", "As", "As", "As", "As", "Ga", "Ga", "Ga", "Ga", "Ga", "As", "As", "As", "As", "As", "Al", "Al", "Al", "Al", "Al", "As", "As", "As", "As", "As", "Ga", "Ga", "Ga", "Ga", "Ga", "As", "As", "As", "As", "As", "Al", "Al", "Al", "Al", "Al", "As", "As", "As", "As", "As", "Ga", "Ga", "Ga", "Ga", "Ga", "As", "As", "As", "As", "As", "Sn", "Sn", "Sn", "Sn", "Sn", "Sn", "Sn", "Sn", "Sn", "Sn", "Sn", "Sn", "Sn", "Pt", "Pt", "Pt", "Pt", "Sn", "Sn", "Sn", "Sn", "Sn", "Sn", "Sn", "Sn", "Sn", "Sn", "Sn", "Sn", "Sn", "Sn", "Sn", "Sn", "Pt", "Pt", "Pt", "Pt"], "cartesian_positions_angstrom": [[-0.256, 3.782, -15.724], [-5.59, 6.419, -15.758], [-2.266, 6.494, -15.699], [0.385, 8.403, -15.586], [-3.662, 3.726, -15.617], [2.39, 5.644, -15.619], [-2.444, 9.731, -15.544], [-0.247, 0.303, -15.525], [-3.972, 7.681, -13.128], [0.062, 7.059, -12.981], [-4.035, 4.661, -12.86], [-0.032, 0.818, -12.821], [-0.04, 3.611, -12.775], [2.06, 8.032, -11.444], [-6.153, 4.044, -11.408], [-1.931, 8.005, -11.382], [-5.926, 8.018, -11.263], [-2.089, 4.026, -11.181], [-2.007, 10.036, -9.998], [2.089, 6.077, -9.946], [-2.093, 1.929, -9.918], [-6.029, 5.99, -9.89], [-1.987, 6.086, -9.865], [-3.971, 10.035, -8.51], [-0.042, 1.995, -8.524], [0.057, 6.035, -8.52], [-0.052, 10.034, -8.501], [-4.015, 6.02, -8.483], [0.004, 4.012, -7.11], [-4.009, 12.046, -7.09], [-4.018, 8.032, -7.081], [-0.007, 8.023, -7.084], [-4.008, 4.013, -7.078], [-6.02, 4.016, -5.663], [2.002, 4.015, -5.669], [2.008, 8.03, -5.669], [-1.996, 4.015, -5.67], [-2.01, 8.026, -5.662], [-2.007, 10.037, -4.256], [-6.022, 6.022, -4.256], [2.007, 6.022, -4.256], [-2.007, 2.007, -4.256], [-2.007, 6.022, -4.256], [0.0, 10.037, -2.844], [-4.015, 6.022, -2.844], [-4.015, 10.037, -2.844], [0.0, 2.007, -2.844], [0.0, 6.022, -2.844], [-4.015, 4.015, -1.422], [-4.015, 8.029, -1.422], [0.0, 0.0, -1.422], [0.0, 4.015, -1.422], [0.0, 8.029, -1.422], [-6.022, 4.015, 0.0], [2.007, 4.015, 0.0], [2.007, 8.029, 0.0], [-2.007, 4.015, 0.0], [-2.007, 8.029, 0.0], [-2.007, 10.037, 1.411], [-6.022, 6.022, 1.411], [2.007, 6.022, 1.411], [-2.007, 2.007, 1.411], [-2.007, 6.022, 1.411], [0.0, 10.037, 2.822], [-4.015, 6.022, 2.822], [-4.015, 10.037, 2.822], [0.0, 2.007, 2.822], [0.0, 6.022, 2.822], [-4.015, 4.015, 4.245], [-4.015, 8.029, 4.245], [0.0, 0.0, 4.245], [0.0, 4.015, 4.245], [0.0, 8.029, 4.245], [-6.026, 4.008, 5.661], [2.005, 4.015, 5.665], [2.007, 8.028, 5.663], [-2.004, 4.021, 5.662], [-2.009, 8.029, 5.667], [-6.028, 6.015, 7.063], [-2.006, 2.012, 7.062], [-2.027, 10.035, 7.078], [-1.995, 6.023, 7.079], [2.004, 6.022, 7.078], [-0.004, 2.002, 8.469], [-4.019, 2.046, 8.472], [-4.018, 5.985, 8.475], [-4.027, 9.991, 8.501], [0.004, 6.072, 8.501], [-4.024, 12.026, 9.878], [-0.001, 4.028, 9.864], [-0.016, 8.116, 9.915], [-4.004, 7.95, 9.913], [-4.026, 4.014, 9.944], [-6.033, 8.029, 11.298], [2.002, 8.032, 11.313], [-1.977, 4.079, 11.32], [-6.064, 3.944, 11.338], [-2.013, 8.042, 11.342], [-1.455, 2.051, 12.927], [-6.57, 5.993, 12.932], [-1.229, 6.072, 12.967], [-2.837, 9.989, 12.993], [1.949, 6.012, 13.108], [-2.332, 5.731, 15.718], [-1.655, 10.294, 15.724], [0.324, 7.559, 15.798], [-4.345, 8.452, 15.807], [-2.347, 2.245, 15.712], [-5.679, 5.76, 15.723], [3.601, 7.7, 15.832], [0.416, 4.329, 15.806], [-2.002, 8.025, 17.326], [-0.002, 2.001, 17.292], [2.005, 6.012, 17.435], [-4.011, 4.005, 17.171], [2.371, 8.363, 18.822], [-3.641, 6.298, 18.776], [-6.328, 4.369, 18.75], [-0.347, 6.374, 18.809], [-3.682, 9.646, 18.814], [-1.699, 3.651, 18.764], [-0.349, 9.736, 18.762], [1.622, 3.669, 18.83], [-3.298, 5.342, 21.658], [2.703, 7.378, 21.635], [-3.32, 8.664, 21.619], [-1.332, 2.704, 21.685], [-4.655, 2.63, 21.605], [1.364, 4.636, 21.721], [-0.638, 7.304, 21.652], [-6.602, 5.328, 21.649], [-0.957, 4.995, 23.234], [-2.973, 11.02, 23.008], [-4.97, 6.992, 23.146], [1.025, 9.043, 23.1]]}}], "notes_on_the_results": {"notes": ["in cells 1 and 2 the two interfaces together are rich in the semiconductor's anions, as the search could choose among a face's endings and add atoms; a real contact with fewer to draw on could have another barrier", "the search could add or remove atoms at the chemical potentials given, as if from a reservoir, and the interface energy includes what that gained; had the two crystals been their only source, with pure elements left over or the alloy's proportions shifted, the same cells would give 1.02 J/m², or less if those elements reacted in turn", "along (001) this ordered alloy is a stack of pure planes, and the search tried only three of each face's four endings, so which parent compound's layer meets the contact, and a surplus of up to a plane, may come from that limit or from only a slight preference"]}, "run_times": ["structure search with the learned potential PET-MAD, 2 runs (135 to 140 atoms): 387 to 446 s each on 16 vCPUs (Intel Xeon).", "r²SCAN relaxation in our DFT code, 2 runs (135 to 140 atoms): 127 to 182 s each on 16 vCPUs (AMD EPYC).", "r²SCAN single point in our DFT code (140 atoms): 331 s on 60 vCPUs (AMD EPYC).", "r²SCAN single point in our DFT code (135 atoms): 118 s on 60 vCPUs (AMD EPYC)."]}